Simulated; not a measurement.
{"formula": "K2AuSb", "space_group": "Cmcm", "property": "shifts of the vibrations at Γ with pressure", "method": {"name": "harmonic modes at Γ, from force constants by displacements in r²SCAN+rVV10, in cells with 2% less and more volume, with the shape and atoms relaxed", "program": "The DFT code, with our own scripts for the modes and their slopes", "known_error": "In our tests on 14 insulators without moments, half of 62 measured slopes, all under 10 cm⁻¹ per GPa, were met within 0.4, and nine in ten within 1.1."}, "notes": ["A Grüneisen parameter is −d ln ν/d ln V, and a slope is that times the frequency over the bulk modulus, both at zero pressure and 0 K.", "Under 50 cm⁻¹ neither a Grüneisen parameter nor a slope counts as a value, since a small error in the forces can change them much.", "In our tests, two codes' Grüneisen parameters differed by up to 0.15 for lines above 170 cm⁻¹, and mostly by up to 0.4 for those from 90 to 150, and none under 90 was compared. For a line near 90 cm⁻¹ that pressure softens fast, they were −5.9 and −4.4.", "Polar modes are taken at their transverse frequencies.", "The values leave out spin–orbit coupling.", "The remaining notes are on the crystal's structure and ground state.", "Without spin–orbit coupling, a narrow gap in r²SCAN+rVV10 of a compound of Sb, Te, Hg or Tl can be too wide as well as too narrow."], "structure": {"cell": {"a": 10.383, "b": 7.841, "c": 6.458}, "sites": [["K", "8g", 0.1701, 0.3329, 0.25], ["Au", "4a", 0, 0, 0], ["Sb", "4c", 0, 0.7308, 0.25]], "relaxed_in": "r²SCAN+rVV10", "starting_structure": "a calculated one from the Materials Project"}, "values": {"highest_mode_slope_cm-1_per_GPa": 6.4, "highest_mode_gruneisen_parameter": 0.7, "least_gruneisen_parameter_of_modes_from_50_cm-1": -0.2, "modes": [{"frequency_cm-1": 36, "symmetry": "B2u", "allowed_in": "infrared", "gruneisen_parameter": null, "slope_cm-1_per_GPa": null, "kinetic_energy_and_motion": "Au 83%, Sb 15%"}, {"frequency_cm-1": 36, "symmetry": "Au", "allowed_in": "neither Raman nor infrared", "gruneisen_parameter": null, "slope_cm-1_per_GPa": null, "kinetic_energy_and_motion": "Au 98%"}, {"frequency_cm-1": 55, "symmetry": "B1g", "allowed_in": "Raman", "gruneisen_parameter": 2.0, "slope_cm-1_per_GPa": 5.6, "kinetic_energy_and_motion": "Sb 68%, K 32%"}, {"frequency_cm-1": 55, "symmetry": "B1u", "allowed_in": "infrared", "gruneisen_parameter": 1.0, "slope_cm-1_per_GPa": 2.8, "kinetic_energy_and_motion": "Au 81%, Sb 18%"}, {"frequency_cm-1": 56, "symmetry": "B3u", "allowed_in": "infrared", "gruneisen_parameter": 0.8, "slope_cm-1_per_GPa": 2.1, "kinetic_energy_and_motion": "Au 50%, Sb 26%, K 24%"}, {"frequency_cm-1": 78, "symmetry": "B1u", "allowed_in": "infrared", "gruneisen_parameter": 2.5, "slope_cm-1_per_GPa": 9.9, "kinetic_energy_and_motion": "K 78%, Au 18%"}, {"frequency_cm-1": 84, "symmetry": "Au", "allowed_in": "neither Raman nor infrared", "gruneisen_parameter": 2.5, "slope_cm-1_per_GPa": 10.5, "kinetic_energy_and_motion": "K 98%"}, {"frequency_cm-1": 84, "symmetry": "B1g", "allowed_in": "Raman", "gruneisen_parameter": 0.8, "slope_cm-1_per_GPa": 3.6, "kinetic_energy_and_motion": "K 89%"}, {"frequency_cm-1": 85, "symmetry": "Ag", "allowed_in": "Raman", "gruneisen_parameter": 1.4, "slope_cm-1_per_GPa": 6.2, "kinetic_energy_and_motion": "K 99%"}, {"frequency_cm-1": 85, "symmetry": "B2u", "allowed_in": "infrared", "gruneisen_parameter": 1.5, "slope_cm-1_per_GPa": 6.5, "kinetic_energy_and_motion": "K 81%, Au 15%"}, {"frequency_cm-1": 98, "symmetry": "B2g", "allowed_in": "Raman", "gruneisen_parameter": 1.9, "slope_cm-1_per_GPa": 9.2, "kinetic_energy_and_motion": "K 100%"}, {"frequency_cm-1": 104, "symmetry": "B3u", "allowed_in": "infrared", "gruneisen_parameter": 1.0, "slope_cm-1_per_GPa": 5.4, "kinetic_energy_and_motion": "K 91%"}, {"frequency_cm-1": 108, "symmetry": "B3g", "allowed_in": "Raman", "gruneisen_parameter": -0.2, "slope_cm-1_per_GPa": -1.0, "kinetic_energy_and_motion": "Sb 57%, K 43%"}, {"frequency_cm-1": 128, "symmetry": "B2u", "allowed_in": "infrared", "gruneisen_parameter": 1.3, "slope_cm-1_per_GPa": 8.5, "kinetic_energy_and_motion": "K 92%"}, {"frequency_cm-1": 128, "symmetry": "B1g", "allowed_in": "Raman", "gruneisen_parameter": 2.0, "slope_cm-1_per_GPa": 13.2, "kinetic_energy_and_motion": "K 80%, Sb 20%"}, {"frequency_cm-1": 131, "symmetry": "Ag", "allowed_in": "Raman", "gruneisen_parameter": 0.7, "slope_cm-1_per_GPa": 4.7, "kinetic_energy_and_motion": "K 69%, Sb 31%"}, {"frequency_cm-1": 132, "symmetry": "B3u", "allowed_in": "infrared", "gruneisen_parameter": 1.9, "slope_cm-1_per_GPa": 13.0, "kinetic_energy_and_motion": "K 66%, Sb 34%"}, {"frequency_cm-1": 136, "symmetry": "B3g", "allowed_in": "Raman", "gruneisen_parameter": 1.6, "slope_cm-1_per_GPa": 10.7, "kinetic_energy_and_motion": "K 57%, Sb 43%"}, {"frequency_cm-1": 157, "symmetry": "B1u", "allowed_in": "infrared", "gruneisen_parameter": 0.3, "slope_cm-1_per_GPa": 2.4, "kinetic_energy_and_motion": "Au 50%, Sb 48%; stretches Au–Sb"}, {"frequency_cm-1": 162, "symmetry": "Ag", "allowed_in": "Raman", "gruneisen_parameter": 1.2, "slope_cm-1_per_GPa": 9.9, "kinetic_energy_and_motion": "Sb 67%, K 33%; stretches Au–Sb"}, {"frequency_cm-1": 183, "symmetry": "B2u", "allowed_in": "infrared", "gruneisen_parameter": 0.7, "slope_cm-1_per_GPa": 6.4, "kinetic_energy_and_motion": "Sb 50%, Au 45%; stretches Au–Sb"}], "bulk_modulus_GPa": 20, "percent_change_of_axes_for_1_percent_of_volume": {"a": 0.38, "b": 0.06, "c": 0.57}}, "ground_state": {"method": "r²SCAN+rVV10", "program": "dft", "energy_above_hull_meV_per_atom": 0, "magnetic_order": "none"}, "notes_on_the_results": {"notes": ["A separate calculation of its harmonic spectrum, by frozen waves, found no imaginary mode at its own wavevectors."]}, "run_times": {"this_property": ["r²SCAN+rVV10 relaxation in a fixed cell, 6 runs (8 atoms, 144 k-points): from 8 s (2 steps) to 12 s (4 steps) on 16 vCPUs (AMD EPYC), summing to 61 s.", "r²SCAN+rVV10 finite-difference Γ-point phonons with their ground state, 4 runs (8 atoms): from 75 s (105 k-points) to 4.5 min (360 k-points) on 16 vCPUs (Intel Xeon), summing to 12 min.", "Together these used 3.5 vCPU-hours."]}}